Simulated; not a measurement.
{"formula": "Ni2CuGa", "space_group": "P4/mmm", "property": "orbital make-up of the electronic states", "method": {"name": "r²SCAN, with Löwdin's projections of the states", "program": "our DFT code", "known_error": "In our tests on 61 crystals, our DFT code and VASP agreed within 0.05 eV on a centre and 1 point on a share nine times in ten, but another choice of orbitals often changes a share by 10 to 60% of itself, and typically moves a centre by 0.1 eV, or by 0.3 for an early metal's d and 0.7 for a metal's p."}, "notes": ["Our DFT code projects the states on free atoms' orbitals, made orthogonal by Löwdin's method, and our own script averages over energy, so counts and shares are approximate.", "A shell's centre is the mean energy of the middle 80% of its filled states, over all its element's atoms, and its marks are the means around their 10% and 90% points. Its count includes its share of the bonds, so a formally empty shell has one too.", "Energies are from the Fermi level, and states are counted down to −12 eV, or −17 for Ga 4s and Ga 4p. A shell may have gaps between its marks, so its centre is a mean and needn't be a level. Weight in a distant band can pull a mark far out, and the centre too.", "Densities of states are of both spins, and are converged to about 5%, except beside narrow peaks and in dips. Those at the Fermi level are averaged over about 0.1 eV, so beside a steep edge they take in its tail.", "The rest of the states lies in shells that aren't named, such as most elements' outer s, or in no orbital, as between the atoms. Most metals' empty p shells aren't projected on, so their neighbours' counts and shares take in part of that weight."], "structure": {"cell": {"a": 3.672, "c": 3.355}, "sites": [["Ni", "2e", 0, 0.5, 0.5], ["Cu", "1a", 0, 0, 0], ["Ga", "1c", 0.5, 0.5, 0]], "relaxed_in": "r²SCAN", "starting_structure": "a calculated one from the Open Quantum Materials Database"}, "values": {"filled_shells": {"Ni 3d": {"electrons_per_atom": 8.9, "centre_eV": -1.74, "lower_mark_eV": -3.7, "upper_mark_eV": -0.6}, "Cu 3d": {"electrons_per_atom": 9.7, "centre_eV": -3.2, "lower_mark_eV": -4.4, "upper_mark_eV": -1.5}, "Ga 4s": {"electrons_per_atom": 1.3, "centre_eV": -7.34, "lower_mark_eV": -9.9, "upper_mark_eV": -2.0}, "Ga 4p": {"electrons_per_atom": 2.5, "centre_eV": -4.36, "lower_mark_eV": -7.6, "upper_mark_eV": -1.7}}, "states_at_the_fermi_level_per_eV_per_atom": 0.28, "mean_states_per_eV_per_atom_in_ranges_from_the_fermi_level": {"−1.5 to 0 eV": 1.7, "−0.3 to 0 eV": 0.39, "0 to 0.3 eV": 0.22, "0 to 1.5 eV": 0.34}, "shares_at_the_fermi_level_percent": {"Ni 3d": 63, "Ga 4p": 13, "Ga 4s": 7, "Cu 3d": 6, "the rest": 11}, "states_at_the_fermi_level_per_eV_per_atom_of_its_element": {"Ni 3d": 0.35, "Cu 3d": 0.066, "Ga 4s": 0.076, "Ga 4p": 0.14}}, "ground_state": {"method": "r²SCAN", "program": "our DFT code", "energy_above_hull_meV_per_atom": 0, "magnetic_order": "none"}, "notes_on_the_results": {"notes": ["Within 1.5 eV of the Fermi level the density of states, per eV and atom and averaged over about 0.1 eV, is highest (3.00) at −1.15 eV. It stays above half of that from −2.23 to −0.48 eV, which reaches beyond those 1.5 eV. Within 1.5 eV of the Fermi level it is lowest (0.22) at +0.15 eV."]}, "run_times": {"this_property": ["Our DFT code, r²SCAN single point with density of states (4 atoms, 1,100 k-points, 6,480-point k-mesh for the density of states): 27 s on 4 vCPUs (AMD EPYC)."]}}